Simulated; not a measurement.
{"formula": "NaMnAsO4", "space_group": "Pnma", "property": "electronic permittivity and Born charges", "method": {"name": "HSE06 perturbation theory, with the ions held, on the structure from r²SCAN+U (U = 1.7 eV on Mn), in its magnetic order", "program": "dft", "known_error": "In our tests of HSE06 on 15 magnetic insulators, beside four in which it gave no value or didn't finish, the electronic permittivity was typically 6% from the measured one, and no crystal's mean error was much over 10%, except in two compounds of Eu, whose values were 20 and 51% too high."}, "notes": ["The indices and the reflectance, at normal incidence, hold well below the gap and above the vibrations, and the polarisability is by Clausius and Mossotti's relation. A single permittivity is a mean over directions, and the single index and the reflectance follow from the mean electronic permittivity. The principal indices are listed lowest first, and the birefringence is their spread.", "Tensors have x along a and y in the plane of a and b, and a Born tensor is that of the atom at its site's listed position, with a row for each direction of the field. An element's sites are numbered in the structure's order.", "The structure's stability wasn't tested in HSE06.", "The remaining notes are on the crystal's structure and ground state.", "In our tests on oxides of divalent Mn or Ni, the gap in r²SCAN with a U was mostly too narrow, by up to 1.8 eV.", "r²SCAN+U can choose the wrong magnetic order, or give one to a crystal that really has none."], "structure": {"cell": {"a": 10.846, "b": 6.384, "c": 5.165}, "sites": [["Na", "4a", 0, 0, 0], ["Mn", "4c", 0.2189, 0.25, 0.4929], ["As", "4c", 0.3963, 0.25, 0.9417], ["O", "4c", 0.0429, 0.25, 0.6718], ["O", "4c", 0.3902, 0.25, 0.2662], ["O", "8d", 0.1763, 0.5439, 0.2963]], "relaxed_in": "r²SCAN+U (U = 1.7 eV on Mn)", "starting_structure": "a measured one from the Crystallography Open Database"}, "values": {"electronic_permittivity": 2.93, "refractive_index": 1.71, "principal_refractive_indices": [1.706, 1.706, 1.72], "birefringence": 0.015, "reflectance_below_the_gap": 0.069, "electronic_polarisability_Å3_per_formula_unit": 8.35, "electronic_permittivity_tensor": [[2.96, 0, 0], [0, 2.91, 0], [0, 0, 2.91]], "born_charges_e": [{"site": "Na", "mean": 1.08, "tensor": [[1.0, -0.18, 0.03], [-0.12, 1.0, -0.08], [-0.02, 0.02, 1.24]]}, {"site": "Mn", "mean": 2.45, "tensor": [[2.61, 0, -0.01], [0, 2.57, 0], [-0.09, 0, 2.18]]}, {"site": "As", "mean": 3.26, "tensor": [[3.33, 0, -0.14], [0, 3.24, 0], [0.17, 0, 3.2]]}, {"site": "O1", "mean": -1.69, "tensor": [[-2.51, 0, -0.13], [0, -1.27, 0], [-0.01, 0, -1.29]]}, {"site": "O2", "mean": -1.64, "tensor": [[-1.44, 0, 0.29], [0, -1.2, 0], [0.3, 0, -2.27]]}, {"site": "O3", "mean": -1.73, "tensor": [[-1.49, 0.26, 0.29], [0.35, -2.17, 0.03], [0.31, 0.04, -1.53]]}]}, "ground_state": {"method": "r²SCAN+U", "program": "dft", "energy_above_hull_meV_per_atom": 0, "magnetic_order": "antiferromagnetic"}, "run_times": {"this_property": ["HSE06 single point (28 atoms, 18 k-points, spin-polarised): 65 s on 16 vCPUs (AMD EPYC).", "HSE06 DFPT permittivity and Born charges with their ground state (28 atoms, 18 k-points, further k-points of its own for the field's response, spin-polarised): 23 min on 32 vCPUs (Intel Xeon).", "Together these used 13 vCPU-hours."]}}